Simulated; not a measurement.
{"series": "dissociative adsorption, as the site's atoms change (reaction: NH₃(g) → NH₂* + H*; crystal: Si; face: (001)-2×1; cover of the other sites: none; site: the two atoms of one dimer)", "what_changes": "the site's atoms", "about": "These values are gathered from the members' own records, and the series may have further members that aren't given here. A pair of members is compared in the methods that have both. The methods disagree on it if two put it in opposite orders, each by more than any stated margin, and it's otherwise too close to tell if one is within that margin. Signs are counted likewise. A percentage is null where the mean size is within the margin. Agreement between methods doesn't show that they're right.", "quantities": [{"quantity": "the barrier from the lowest earlier minimum on the surface to the saddle, in eV", "methods_and_checks": ["Plane-wave PAW DFT on slabs in the DFT code, with no zero-point terms. A learned potential proposed the structures, r²SCAN+rVV10 converged them, and any other method is a single point on those. This sort of step missed our check against measurements. Against 3 measured activation energies of hydrides' and HCl's sticking on Si(001) and Ge(001), with zero-point terms added and the lowest of our mechanisms for each, r²SCAN+rVV10 was off by 0.33 eV on average (98% of their mean size), and too low in each. On the same structures the error was 0.26 eV (77%) in HSE06-D3(BJ), 0.21 eV (62%) in rev-vdW-DF2, 0.19 eV (57%) in RPBE. An apparent activation energy of sticking is only a rough measure of the saddle's energy from the gas. RPBE has no dispersion term, so can put a state that dispersion binds, as it does a large adsorbed molecule, far too high. The methods' agreement is therefore also counted without it."], "members": [{"member": "at the two atoms of one dimer (bare Ge and bare Ge)", "note": "Its own record lists a doubt.", "r²SCAN+rVV10": 1.69, "HSE06-D3(BJ)": 1.84, "rev-vdW-DF2": 1.7, "RPBE": 1.73}, {"member": "at the two atoms of one dimer (bare Si and bare Ge)", "r²SCAN+rVV10": 1.21, "HSE06-D3(BJ)": 1.35, "rev-vdW-DF2": 1.21, "RPBE": 1.26}, {"member": "at the two atoms of one dimer (bare Si and bare Si)", "r²SCAN+rVV10": 1.0, "HSE06-D3(BJ)": 1.12, "rev-vdW-DF2": 0.96, "RPBE": 0.98}], "agreement": {"margin": 0.03, "all methods but RPBE": {"on_each_member's_sign": {"agree": 3, "disagree": 0}, "on_each_pair's_order": {"agree": 3, "disagree": 0}}, "all methods": {"on_each_member's_sign": {"agree": 3, "disagree": 0}, "on_each_pair's_order": {"agree": 3, "disagree": 0}}, "HSE06-D3(BJ) against r²SCAN+rVV10": {"on_each_member's_sign": {"agree": 3, "disagree": 0}, "on_each_pair's_order": {"agree": 3, "disagree": 0}, "mean_difference": 0.137, "mean_absolute_difference_as_percent_of_the_mean_size": 10.5, "mean_absolute_difference_in_changes_between_members_as_percent_of_their_mean_size": 4.3}, "rev-vdW-DF2 against r²SCAN+rVV10": {"on_each_member's_sign": {"agree": 3, "disagree": 0}, "on_each_pair's_order": {"agree": 3, "disagree": 0}, "mean_difference": -0.01, "mean_absolute_difference_as_percent_of_the_mean_size": 1.3, "mean_absolute_difference_in_changes_between_members_as_percent_of_their_mean_size": 7.2}, "RPBE against r²SCAN+rVV10": {"on_each_member's_sign": {"agree": 3, "disagree": 0}, "on_each_pair's_order": {"agree": 3, "disagree": 0}, "mean_difference": 0.0233, "mean_absolute_difference_as_percent_of_the_mean_size": 2.8, "mean_absolute_difference_in_changes_between_members_as_percent_of_their_mean_size": 10.1}}}, {"quantity": "the largest rise on the whole way from the reactants to the products, any desorption included, in eV", "methods_and_checks": ["Plane-wave PAW DFT on slabs in the DFT code, with no zero-point terms. A learned potential proposed the structures, r²SCAN+rVV10 converged them, and any other method is a single point on those. This sort of step missed our check against measurements. Against 3 measured activation energies of hydrides' and HCl's sticking on Si(001) and Ge(001), with zero-point terms added and the lowest of our mechanisms for each, r²SCAN+rVV10 was off by 0.33 eV on average (98% of their mean size), and too low in each. On the same structures the error was 0.26 eV (77%) in HSE06-D3(BJ), 0.21 eV (62%) in rev-vdW-DF2, 0.19 eV (57%) in RPBE. An apparent activation energy of sticking is only a rough measure of the saddle's energy from the gas. RPBE has no dispersion term, so can put a state that dispersion binds, as it does a large adsorbed molecule, far too high. The methods' agreement is therefore also counted without it."], "members": [{"member": "at the two atoms of one dimer (bare Ge and bare Ge)", "note": "Its own record lists a doubt.", "r²SCAN+rVV10": 1.69, "HSE06-D3(BJ)": 1.84, "rev-vdW-DF2": 1.7, "RPBE": 1.73}, {"member": "at the two atoms of one dimer (bare Si and bare Ge)", "r²SCAN+rVV10": 1.21, "HSE06-D3(BJ)": 1.35, "rev-vdW-DF2": 1.21, "RPBE": 1.26}, {"member": "at the two atoms of one dimer (bare Si and bare Si)", "r²SCAN+rVV10": 1.0, "HSE06-D3(BJ)": 1.12, "rev-vdW-DF2": 0.96, "RPBE": 0.98}], "agreement": {"margin": 0.03, "all methods but RPBE": {"on_each_member's_sign": {"agree": 3, "disagree": 0}, "on_each_pair's_order": {"agree": 3, "disagree": 0}}, "all methods": {"on_each_member's_sign": {"agree": 3, "disagree": 0}, "on_each_pair's_order": {"agree": 3, "disagree": 0}}, "HSE06-D3(BJ) against r²SCAN+rVV10": {"on_each_member's_sign": {"agree": 3, "disagree": 0}, "on_each_pair's_order": {"agree": 3, "disagree": 0}, "mean_difference": 0.137, "mean_absolute_difference_as_percent_of_the_mean_size": 10.5, "mean_absolute_difference_in_changes_between_members_as_percent_of_their_mean_size": 4.3}, "rev-vdW-DF2 against r²SCAN+rVV10": {"on_each_member's_sign": {"agree": 3, "disagree": 0}, "on_each_pair's_order": {"agree": 3, "disagree": 0}, "mean_difference": -0.01, "mean_absolute_difference_as_percent_of_the_mean_size": 1.3, "mean_absolute_difference_in_changes_between_members_as_percent_of_their_mean_size": 7.2}, "RPBE against r²SCAN+rVV10": {"on_each_member's_sign": {"agree": 3, "disagree": 0}, "on_each_pair's_order": {"agree": 3, "disagree": 0}, "mean_difference": 0.0233, "mean_absolute_difference_as_percent_of_the_mean_size": 2.8, "mean_absolute_difference_in_changes_between_members_as_percent_of_their_mean_size": 10.1}}}, {"quantity": "the saddle's energy from the gas, in eV", "methods_and_checks": ["Plane-wave PAW DFT on slabs in the DFT code, with no zero-point terms. A learned potential proposed the structures, r²SCAN+rVV10 converged them, and any other method is a single point on those. This sort of step missed our check against measurements. Against 3 measured activation energies of hydrides' and HCl's sticking on Si(001) and Ge(001), with zero-point terms added and the lowest of our mechanisms for each, r²SCAN+rVV10 was off by 0.33 eV on average (98% of their mean size), and too low in each. On the same structures the error was 0.26 eV (77%) in HSE06-D3(BJ), 0.21 eV (62%) in rev-vdW-DF2, 0.19 eV (57%) in RPBE. An apparent activation energy of sticking is only a rough measure of the saddle's energy from the gas. RPBE has no dispersion term, so can put a state that dispersion binds, as it does a large adsorbed molecule, far too high. The methods' agreement is therefore also counted without it."], "members": [{"member": "at the two atoms of one dimer (bare Ge and bare Ge)", "note": "Its own record lists a doubt.", "r²SCAN+rVV10": 0.08, "HSE06-D3(BJ)": 0.22, "rev-vdW-DF2": 0.27, "RPBE": 0.69}, {"member": "at the two atoms of one dimer (bare Si and bare Ge)", "r²SCAN+rVV10": -0.48, "HSE06-D3(BJ)": -0.33, "rev-vdW-DF2": -0.29, "RPBE": 0.15}, {"member": "at the two atoms of one dimer (bare Si and bare Si)", "r²SCAN+rVV10": -0.66, "HSE06-D3(BJ)": -0.53, "rev-vdW-DF2": -0.52, "RPBE": -0.11}], "agreement": {"margin": 0.03, "all methods but RPBE": {"on_each_member's_sign": {"agree": 3, "disagree": 0}, "on_each_pair's_order": {"agree": 3, "disagree": 0}}, "all methods": {"on_each_member's_sign": {"agree": 2, "disagree": 1}, "on_each_pair's_order": {"agree": 3, "disagree": 0}}, "HSE06-D3(BJ) against r²SCAN+rVV10": {"on_each_member's_sign": {"agree": 3, "disagree": 0}, "on_each_pair's_order": {"agree": 3, "disagree": 0}, "mean_difference": 0.14, "mean_absolute_difference_as_percent_of_the_mean_size": 34.4, "mean_absolute_difference_in_changes_between_members_as_percent_of_their_mean_size": 2.7}, "rev-vdW-DF2 against r²SCAN+rVV10": {"on_each_member's_sign": {"agree": 3, "disagree": 0}, "on_each_pair's_order": {"agree": 3, "disagree": 0}, "mean_difference": 0.173, "mean_absolute_difference_as_percent_of_the_mean_size": 42.6, "mean_absolute_difference_in_changes_between_members_as_percent_of_their_mean_size": 6.8}, "RPBE against r²SCAN+rVV10": {"on_each_member's_sign": {"agree": 2, "disagree": 1}, "on_each_pair's_order": {"agree": 3, "disagree": 0}, "mean_difference": 0.597, "mean_absolute_difference_as_percent_of_the_mean_size": 146.7, "mean_absolute_difference_in_changes_between_members_as_percent_of_their_mean_size": 10.8}}}, {"quantity": "the adsorption energy, in eV", "methods_and_checks": ["Plane-wave PAW DFT on slabs in the DFT code, with no zero-point terms. A learned potential proposed the structures, r²SCAN+rVV10 converged them, and any other method is a single point on those. This sort of step missed our check against measurements. Against 3 measured activation energies of hydrides' and HCl's sticking on Si(001) and Ge(001), with zero-point terms added and the lowest of our mechanisms for each, r²SCAN+rVV10 was off by 0.33 eV on average (98% of their mean size), and too low in each. On the same structures the error was 0.26 eV (77%) in HSE06-D3(BJ), 0.21 eV (62%) in rev-vdW-DF2, 0.19 eV (57%) in RPBE. An apparent activation energy of sticking is only a rough measure of the saddle's energy from the gas. RPBE has no dispersion term, so can put a state that dispersion binds, as it does a large adsorbed molecule, far too high. The methods' agreement is therefore also counted without it."], "members": [{"member": "at the two atoms of one dimer (bare Ge and bare Ge)", "note": "Its own record lists a doubt.", "r²SCAN+rVV10": -1.62, "HSE06-D3(BJ)": -1.62, "rev-vdW-DF2": -1.43, "RPBE": -1.04}, {"member": "at the two atoms of one dimer (bare Si and bare Ge)", "r²SCAN+rVV10": -1.69, "HSE06-D3(BJ)": -1.67, "rev-vdW-DF2": -1.5, "RPBE": -1.11}, {"member": "at the two atoms of one dimer (bare Si and bare Si)", "r²SCAN+rVV10": -1.66, "HSE06-D3(BJ)": -1.65, "rev-vdW-DF2": -1.48, "RPBE": -1.09}], "agreement": {"margin": 0.03, "all methods but RPBE": {"on_each_member's_sign": {"agree": 3, "disagree": 0}, "on_each_pair's_order": {"agree": 1, "disagree": 0, "too_close_to_tell": 2}}, "all methods": {"on_each_member's_sign": {"agree": 3, "disagree": 0}, "on_each_pair's_order": {"agree": 1, "disagree": 0, "too_close_to_tell": 2}}, "HSE06-D3(BJ) against r²SCAN+rVV10": {"on_each_member's_sign": {"agree": 3, "disagree": 0}, "on_each_pair's_order": {"agree": 1, "disagree": 0, "too_close_to_tell": 2}, "mean_difference": 0.01, "mean_absolute_difference_as_percent_of_the_mean_size": 0.6, "mean_absolute_difference_in_changes_between_members_as_percent_of_their_mean_size": 28.6}, "rev-vdW-DF2 against r²SCAN+rVV10": {"on_each_member's_sign": {"agree": 3, "disagree": 0}, "on_each_pair's_order": {"agree": 2, "disagree": 0, "too_close_to_tell": 1}, "mean_difference": 0.187, "mean_absolute_difference_as_percent_of_the_mean_size": 11.3, "mean_absolute_difference_in_changes_between_members_as_percent_of_their_mean_size": 14.3}, "RPBE against r²SCAN+rVV10": {"on_each_member's_sign": {"agree": 3, "disagree": 0}, "on_each_pair's_order": {"agree": 2, "disagree": 0, "too_close_to_tell": 1}, "mean_difference": 0.577, "mean_absolute_difference_as_percent_of_the_mean_size": 34.8, "mean_absolute_difference_in_changes_between_members_as_percent_of_their_mean_size": 14.3}}}, {"quantity": "the reaction energy, in eV", "methods_and_checks": ["Plane-wave PAW DFT on slabs in the DFT code, with no zero-point terms. A learned potential proposed the structures, r²SCAN+rVV10 converged them, and any other method is a single point on those. This sort of step missed our check against measurements. Against 3 measured activation energies of hydrides' and HCl's sticking on Si(001) and Ge(001), with zero-point terms added and the lowest of our mechanisms for each, r²SCAN+rVV10 was off by 0.33 eV on average (98% of their mean size), and too low in each. On the same structures the error was 0.26 eV (77%) in HSE06-D3(BJ), 0.21 eV (62%) in rev-vdW-DF2, 0.19 eV (57%) in RPBE. An apparent activation energy of sticking is only a rough measure of the saddle's energy from the gas. RPBE has no dispersion term, so can put a state that dispersion binds, as it does a large adsorbed molecule, far too high. The methods' agreement is therefore also counted without it."], "members": [{"member": "at the two atoms of one dimer (bare Ge and bare Ge)", "note": "Its own record lists a doubt.", "r²SCAN+rVV10": -1.09, "HSE06-D3(BJ)": -1.0, "rev-vdW-DF2": -0.76, "RPBE": -0.41}, {"member": "at the two atoms of one dimer (bare Si and bare Ge)", "r²SCAN+rVV10": -1.96, "HSE06-D3(BJ)": -1.85, "rev-vdW-DF2": -1.63, "RPBE": -1.23}, {"member": "at the two atoms of one dimer (bare Si and bare Si)", "r²SCAN+rVV10": -2.37, "HSE06-D3(BJ)": -2.25, "rev-vdW-DF2": -2.1, "RPBE": -1.71}], "agreement": {"margin": 0.03, "all methods but RPBE": {"on_each_member's_sign": {"agree": 3, "disagree": 0}, "on_each_pair's_order": {"agree": 3, "disagree": 0}}, "all methods": {"on_each_member's_sign": {"agree": 3, "disagree": 0}, "on_each_pair's_order": {"agree": 3, "disagree": 0}}, "HSE06-D3(BJ) against r²SCAN+rVV10": {"on_each_member's_sign": {"agree": 3, "disagree": 0}, "on_each_pair's_order": {"agree": 3, "disagree": 0}, "mean_difference": 0.107, "mean_absolute_difference_as_percent_of_the_mean_size": 5.9, "mean_absolute_difference_in_changes_between_members_as_percent_of_their_mean_size": 2.3}, "rev-vdW-DF2 against r²SCAN+rVV10": {"on_each_member's_sign": {"agree": 3, "disagree": 0}, "on_each_pair's_order": {"agree": 3, "disagree": 0}, "mean_difference": 0.31, "mean_absolute_difference_as_percent_of_the_mean_size": 17.2, "mean_absolute_difference_in_changes_between_members_as_percent_of_their_mean_size": 4.7}, "RPBE against r²SCAN+rVV10": {"on_each_member's_sign": {"agree": 3, "disagree": 0}, "on_each_pair's_order": {"agree": 3, "disagree": 0}, "mean_difference": 0.69, "mean_absolute_difference_as_percent_of_the_mean_size": 38.2, "mean_absolute_difference_in_changes_between_members_as_percent_of_their_mean_size": 5.5}}}]}